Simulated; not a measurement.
{"formula": "TiNb2S6", "space_group": "C2/m", "property": "orbital make-up of the electronic states", "method": {"name": "r²SCAN+rVV10, with Löwdin's projections of the states", "program": "our DFT code", "known_error": "In our tests on 61 crystals, our DFT code and VASP agreed within 0.05 eV on a centre and 1 point on a share nine times in ten, but another choice of orbitals often changes a share by 10 to 60% of itself, and typically moves a centre by 0.1 eV, or by 0.3 for an early metal's d and 0.7 for a metal's p."}, "notes": ["Our DFT code projects the states on free atoms' orbitals, made orthogonal by Löwdin's method, and our own script averages over energy, so counts and shares are approximate.", "A shell's centre is the mean energy of the middle 80% of its filled states, over all its element's atoms, and its marks are the means around their 10% and 90% points. Its count includes its share of the bonds, so a formally empty shell has one too.", "Energies are from the Fermi level, and states are counted down to −17 eV. A shell may have gaps between its marks, so its centre is a mean and needn't be a level. Weight in a distant band can pull a mark far out, and the centre too.", "Densities of states are of both spins, and are converged to about 5%, except beside narrow peaks and in dips. Those at the Fermi level are averaged over about 0.1 eV, so beside a steep edge they take in its tail.", "The rest of the states lies in shells that aren't named, such as most elements' outer s, or in no orbital, as between the atoms. Most metals' empty p shells aren't projected on, so their neighbours' counts and shares take in part of that weight."], "structure": {"cell": {"a": 13.116, "b": 3.378, "c": 8.285, "beta": 108.32}, "sites": [["Ti", "2a", 0, 0, 0], ["Nb", "4i", 0.3321, 0, 0.6669], ["S", "4i", 0.0259, 0, 0.3042], ["S", "4i", 0.3101, 0, 0.3587], ["S", "4i", 0.3631, 0, 0.9756]], "relaxed_in": "r²SCAN+rVV10", "starting_structure": "a calculated one from the Alexandria database"}, "values": {"filled_shells": {"Ti 3d": {"electrons_per_atom": 2.7, "centre_eV": -3.48, "lower_mark_eV": null, "upper_mark_eV": -1.0}, "Nb 4d": {"electrons_per_atom": 3.9, "centre_eV": null, "lower_mark_eV": null, "upper_mark_eV": -0.6}, "S 3p": {"electrons_per_atom": 4.4, "centre_eV": -3.6, "lower_mark_eV": -5.5, "upper_mark_eV": -1.7}}, "states_at_the_fermi_level_per_eV_per_atom": 0.49, "mean_states_per_eV_per_atom_in_ranges_from_the_fermi_level": {"−1.5 to 0 eV": 0.24, "−0.3 to 0 eV": 0.41, "0 to 0.3 eV": 0.62, "0 to 1.5 eV": 0.62}, "shares_at_the_fermi_level_percent": {"Nb 4d": 55, "S 3p": 27, "Ti 3d": 14, "the rest": 5}, "states_at_the_fermi_level_per_eV_per_atom_of_its_element": {"Ti 3d": 0.61, "Nb 4d": 1.22, "S 3p": 0.2}}, "ground_state": {"method": "r²SCAN+rVV10", "program": "our DFT code", "energy_above_hull_meV_per_atom": 32, "magnetic_order": "none"}, "notes_on_the_results": {"notes": ["Part of Nb 4d lies far down, among the s bands, which pull its lower mark down to −10.0 eV, and can pull its centre too, which comes out at −3.99 eV, so neither is given as a value.", "Part of Ti 3d lies far down, among the s bands, which pull its lower mark down to −8.3 eV, so that isn't given as a value.", "Within 1.5 eV of the Fermi level the density of states, per eV and atom and averaged over about 0.1 eV, is highest (1.00) at the upper end of that range. Within 1.5 eV of the Fermi level it is lowest (0.11) at −0.80 eV."]}, "run_times": {"this_property": ["Our DFT code, r²SCAN+rVV10 single point with density of states (9 atoms, 605 k-points, 3,600-point k-mesh for the density of states): 43 s on 16 vCPUs (AMD EPYC)."]}}